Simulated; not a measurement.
{"formula": "Ca2InRuO6", "space_group": "P2_1/c", "property": "electronic permittivity and Born charges", "method": {"name": "HSE06 perturbation theory, with the ions held, on the structure from r²SCAN, in its magnetic order and averaged over that order's domains", "program": "dft", "known_error": "In our tests of HSE06 on 15 magnetic insulators, beside four in which it gave no value or didn't finish, the electronic permittivity was typically 6% from the measured one, and no crystal's mean error was much over 10%, except in two compounds of Eu, whose values were 20 and 51% too high, but no tested crystal had a moment on a 4d or 5d metal."}, "notes": ["The indices and the reflectance, at normal incidence, hold well below the gap and above the vibrations, and the polarisability is by Clausius and Mossotti's relation. A single permittivity is a mean over directions, and the single index and the reflectance follow from the mean electronic permittivity. The principal indices are listed lowest first, and the birefringence is their spread.", "Tensors have x along a and y in the plane of a and b, and a Born tensor is that of the atom at its site's listed position, with a row for each direction of the field. An element's sites are numbered in the structure's order.", "The structure's stability wasn't tested in HSE06.", "The remaining notes are on the crystal's structure and ground state.", "r²SCAN can choose the wrong magnetic order, or give one to a crystal that really has none."], "caution": "Some of these results are doubtful; see the notes after them.", "structure": {"cell": {"a": 5.462, "b": 5.677, "c": 9.534, "beta": 124.8}, "sites": [["Ca", "4e", 0.2644, 0.0587, 0.7486], ["In", "2a", 0, 0, 0], ["Ru", "2d", 0.5, 0, 0.5], ["O", "4e", 0.1575, 0.039, 0.2628], ["O", "4e", 0.2611, 0.6884, 0.0516], ["O", "4e", 0.3756, 0.2138, 0.0585]], "relaxed_in": "r²SCAN", "starting_structure": "a calculated one from the Alexandria database"}, "values": {"electronic_permittivity": 5.11, "refractive_index": 2.26, "principal_refractive_indices": [2.234, 2.262, 2.284], "birefringence": 0.05, "reflectance_below_the_gap": 0.149, "electronic_polarisability_Å3_per_formula_unit": 16.7, "electronic_permittivity_tensor": [[5.06, 0, -0.06], [0, 5.21, 0], [-0.06, 0, 5.05]], "born_charges_e": [{"site": "Ca", "mean": 2.43, "tensor": [[2.47, -0.12, -0.17], [-0.26, 2.45, 0.11], [0.08, 0.29, 2.38]]}, {"site": "In", "mean": 4.43, "tensor": [[4.32, -0.52, 0.74], [0.52, 4.58, 0], [-0.71, 0.24, 4.38]]}, {"site": "Ru", "mean": 6.15, "tensor": [[6.16, -0.53, -0.71], [0.3, 6.21, -0.05], [0.47, -0.2, 6.08]]}, {"site": "O1", "mean": -2.56, "tensor": [[-1.93, 0.01, -0.53], [-0.16, -1.63, 0.26], [-0.62, 0.29, -4.13]]}, {"site": "O2", "mean": -2.56, "tensor": [[-3.29, 1.19, 0.34], [1.26, -2.67, -0.26], [0.35, -0.13, -1.73]]}, {"site": "O3", "mean": -2.6, "tensor": [[-2.48, -1.26, 0.34], [-1.19, -3.55, 0.56], [0.31, 0.47, -1.75]]}]}, "ground_state": {"method": "r²SCAN", "program": "dft", "energy_above_hull_meV_per_atom": 0, "magnetic_order": "antiferromagnetic"}, "notes_on_the_results": {"notes": ["Where the gap without exact exchange is narrow or closed, as it is here, HSE06's electronic permittivity can be far off.", "The remaining notes are on the crystal's structure and ground state.", "Without a U, the gap in r²SCAN of a compound with moments on an open d shell can be several times too narrow.", "The ground state leaves out spin–orbit coupling, which is strong on Ru, and can change or remove the moments, and with them the order and any gap."]}, "run_times": {"this_property": ["HSE06 single point (40 atoms, 16 k-points, spin-polarised): 2.8 min on 16 vCPUs (Intel Xeon).", "HSE06 DFPT permittivity and Born charges with their ground state (40 atoms, 16 k-points, further k-points of its own for the field's response, spin-polarised): 50 min on 32 vCPUs (Intel Xeon).", "Together these used 28 vCPU-hours."]}}